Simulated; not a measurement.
{"material": "amorphous Al₂Mg₂O₅ on Ge", "family": "amorphous insulators on silicon, germanium and other cubic channels", "design": {"channel": "Ge", "host": "Mg", "guest": "Al", "share": 0.5, "nitrogen": 0}, "what": "one periodic stack of amorphous Al₂Mg₂O₅ and Ge(001), with two interfaces", "formula": "Al34Mg34Ge88O101", "method": "A stack is periodic, with two abrupt interfaces on Ge(001), and has no native oxide, interlayer, hydrogen or fixed charge. The insulator has just enough extra anions to take the electrons of the faces' cut bonds. The insulator was melted and quenched between the faces by the learned potential PET-MAD, with every mass set to 25 u, under restraints that keep the channel whole, its back bonds free of anions, the anions apart and the film unpolarised. Then r²SCAN relaxed it for up to about eight steps at one k-point, with the channel's inner planes held, and lined up the two sides by the potentials at their atoms. The insulator's edges are medians over 6 cells of the glass alone, which PET-MAD quenched and r²SCAN relaxed. They are from PBE0 with 1/ε∞ of exact exchange, in one snapshot of PET-MAD's zero-point and 300 K vibrations. The channel's edges are HSE06's at r²SCAN's lattice, with the valence edge raised as spin–orbit coupling raises r²SCAN's. The code is our DFT code, but for the channel's lattice and spin–orbit shift and the glass's ε∞, which are VASP's.", "check_against_measurements": {"summary": "This method failed its check, against internal photoemission from one group on 12 channels and photoemission from seven groups on silicon. Between channels, a change in the insulator's conduction edge over the channel's valence edge was 0.68 eV off (root mean square), where 0.5 was allowed and predicting no change gives 0.70. A change of insulator was 0.69 eV off for electrons, against 0.64, and 0.87 for holes, against 0.92. Without silica, both were about twice as far off as predicting no change. Against internal photoemission, the conduction edges of insulators other than silica lay 0.5 eV too low on silicon, on average, and 0.5 eV too high on germanium. Barriers for holes were 0.7 eV too high on average, and Al₂O₃'s and HfO₂'s on silicon 0.9 to 2.3 eV too high. Nine of the alloy channels weren't compared, SiGe among them. The channel's gap, which the barrier for electrons subtracts, is unchecked, as are the density, the permittivity and the bonds.", "properties": {}}, "caveats": ["The potential feels no long-range field, and it sets where the ions near the interface end up, and so the interface's dipole. Melting eight pairs again in r²SCAN moved their mean barriers by up to 0.7 eV, and the standard errors leave that out.", "A stack has a gap if r²SCAN gives it over 0.3 eV at its one k-point. The others are averaged in, and the mean is unsound if they are the majority.", "By our own rule, a cell is partly crystallised if its cations' strongest Bragg peak is over half a perfect crystal's. Glassy ones have 0.15 to 0.4 of it, and some lie between.", "The hybrid's gaps of these glasses can miss those of real films by about 2 eV either way. Silica's is 9.9 eV against a measured 8.9 (Afanas'ev and Stesmans, 2000)."], "against_photoemission": "This very pair wasn't compared. In the check's Al₂O₃ on Ge, the insulator's conduction edge over the channel's valence edge is 0.58 eV above one group's measured value, and the barrier for holes is 0.48 eV above what follows from that group's gap of the insulator. This design may miss by another amount.", "this_stack": {"electron_barrier_ev": 2.721, "hole_barrier_ev": 3.252, "r2scan_gap_at_one_k_point_ev": 0.916}, "mean_of_all_stacks": {"electron_barrier_ev": 2.517, "hole_barrier_ev": 3.456, "percent_with_a_gap": 90.0}, "partly_crystallised": false, "strongest_bragg_peak_of_the_cations": 0.26, "mean_atom_of_the_channel_faces": {"bonds_to_insulator_anions": 2.062, "bonds_to_insulator_cations": 0.188, "bonds_along_the_face": 0.0, "share_with_under_four_bonds": 0.0}, "largest_force_left_ev_angstrom": 0.03, "quench_ps": 14.1, "structure_from_learned_potential": {"lattice_angstrom": [[11.361, 0.0, 0.0], [0.0, 11.361, 0.0], [0.0, 0.0, 31.511]], "sites_fractional": [["Ge", 0.992, 0.9905, 0.4473], ["Ge", 0.2947, 0.2774, 0.4505], ["Ge", 0.0346, 0.512, 0.4583], ["Ge", 0.2379, 0.7485, 0.4458], ["Ge", 0.5113, 0.0265, 0.4486], ["Ge", 0.7279, 0.2345, 0.4465], ["Ge", 0.4828, 0.5034, 0.4516], ["Ge", 0.7627, 0.7726, 0.4555], ["Ge", 0.1352, 0.3724, 0.4093], ["Ge", 0.3857, 0.1379, 0.4018], ["Ge", 0.1252, 0.883, 0.4016], ["Ge", 0.3763, 0.6302, 0.4031], ["Ge", 0.6237, 0.3884, 0.4072], ["Ge", 0.8753, 0.1293, 0.4049], ["Ge", 0.6246, 0.879, 0.408], ["Ge", 0.8798, 0.6237, 0.4134], ["Ge", 0.0045, 0.2542, 0.3625], ["Ge", 0.2566, 0.007, 0.3604], ["Ge", 0.9983, 0.7473, 0.3618], ["Ge", 0.2485, 0.5017, 0.3609], ["Ge", 0.509, 0.2605, 0.359], ["Ge", 0.7511, 0.9997, 0.3611], ["Ge", 0.5044, 0.7545, 0.3613], ["Ge", 0.7568, 0.5053, 0.3634], ["Ge", 0.125, 0.125, 0.3155], ["Ge", 0.375, 0.375, 0.3155], ["Ge", 0.125, 0.625, 0.3155], ["Ge", 0.375, 0.875, 0.3155], ["Ge", 0.625, 0.125, 0.3155], ["Ge", 0.875, 0.375, 0.3155], ["Ge", 0.625, 0.625, 0.3155], ["Ge", 0.875, 0.875, 0.3155], ["Ge", 0.0, 0.0, 0.2704], ["Ge", 0.25, 0.25, 0.2704], ["Ge", 0.0, 0.5, 0.2704], ["Ge", 0.25, 0.75, 0.2704], ["Ge", 0.5, 0.0, 0.2704], ["Ge", 0.75, 0.25, 0.2704], ["Ge", 0.5, 0.5, 0.2704], ["Ge", 0.75, 0.75, 0.2704], ["Ge", 0.125, 0.375, 0.2253], ["Ge", 0.375, 0.125, 0.2253], ["Ge", 0.125, 0.875, 0.2253], ["Ge", 0.375, 0.625, 0.2253], ["Ge", 0.625, 0.375, 0.2253], ["Ge", 0.875, 0.125, 0.2253], ["Ge", 0.625, 0.875, 0.2253], ["Ge", 0.875, 0.625, 0.2253], ["Ge", 0.0, 0.25, 0.1803], ["Ge", 0.25, 0.0, 0.1803], ["Ge", 0.0, 0.75, 0.1803], ["Ge", 0.25, 0.5, 0.1803], ["Ge", 0.5, 0.25, 0.1803], ["Ge", 0.75, 0.0, 0.1803], ["Ge", 0.5, 0.75, 0.1803], ["Ge", 0.75, 0.5, 0.1803], ["Ge", 0.125, 0.125, 0.1352], ["Ge", 0.375, 0.375, 0.1352], ["Ge", 0.125, 0.625, 0.1352], ["Ge", 0.375, 0.875, 0.1352], ["Ge", 0.625, 0.125, 0.1352], ["Ge", 0.875, 0.375, 0.1352], ["Ge", 0.625, 0.625, 0.1352], ["Ge", 0.875, 0.875, 0.1352], ["Ge", 0.0054, 1.0, 0.0887], ["Ge", 0.2566, 0.2426, 0.091], ["Ge", 0.0124, 0.4927, 0.0919], ["Ge", 0.2504, 0.7461, 0.0863], ["Ge", 0.4965, 0.0064, 0.091], ["Ge", 0.7479, 0.2472, 0.0874], ["Ge", 0.501, 0.4976, 0.0857], ["Ge", 0.7543, 0.7451, 0.0928], ["Ge", 0.1381, 0.3693, 0.0462], ["Ge", 0.4017, 0.1531, 0.0439], ["Ge", 0.1361, 0.8867, 0.0406], ["Ge", 0.3696, 0.613, 0.037], ["Ge", 0.6262, 0.3691, 0.0377], ["Ge", 0.8805, 0.1239, 0.0429], ["Ge", 0.6286, 0.8742, 0.0527], ["Ge", 0.8887, 0.6228, 0.0521], ["Ge", 0.9966, 0.2664, 0.0013], ["Ge", 0.2867, 0.0109, 0.0005], ["Ge", 0.9898, 0.7612, 0.005], ["Ge", 0.2707, 0.454, 0.9896], ["Ge", 0.5273, 0.2796, 0.9723], ["Ge", 0.7722, 0.9686, 0.0045], ["Ge", 0.4889, 0.7737, 0.006], ["Ge", 0.787, 0.4915, 0.0035], ["O", 0.2644, 0.0428, 0.9454], ["Mg", 0.4085, 0.7009, 0.5236], ["Al", 0.5148, 0.5638, 0.6252], ["O", 0.1838, 0.4812, 0.9448], ["Al", 0.2977, 0.015, 0.6198], ["Al", 0.351, 0.3081, 0.6158], ["O", 0.7581, 0.6757, 0.6711], ["O", 0.8835, 0.8763, 0.4573], ["O", 0.106, 0.6223, 0.8815], ["Mg", 0.6755, 0.8909, 0.5552], ["O", 0.5244, 0.6116, 0.4888], ["O", 0.4452, 0.9944, 0.623], ["O", 0.7914, 0.2631, 0.497], ["O", 0.5294, 0.3709, 0.811], ["Mg", 0.0072, 0.5147, 0.9394], ["Al", 0.3955, 0.9162, 0.8321], ["O", 0.5649, 0.5533, 0.6789], ["O", 0.7295, 0.1605, 0.7761], ["O", 0.702, 0.5026, 0.7571], ["Mg", 0.4117, 0.5904, 0.833], ["Mg", 0.5659, 0.3933, 0.8781], ["O", 0.8418, 0.9838, 0.6963], ["Mg", 0.9124, 0.8745, 0.773], ["Mg", 0.8966, 0.4372, 0.8441], ["O", 0.7897, 0.5734, 0.9559], ["O", 0.2964, 0.577, 0.538], ["O", 0.2932, 0.0126, 0.5603], ["O", 0.5368, 0.5764, 0.8774], ["O", 0.7412, 0.4509, 0.8712], ["Al", 0.0074, 0.9381, 0.8747], ["O", 0.1358, 0.6498, 0.5846], ["Al", 0.3845, 0.3255, 0.8289], ["O", 0.3025, 0.7657, 0.9197], ["Al", 0.0257, 0.2212, 0.9039], ["Mg", 0.9941, 0.453, 0.7632], ["Al", 0.7865, 0.9961, 0.6436], ["O", 0.7055, 0.0071, 0.9553], ["Mg", 0.6538, 0.6008, 0.5307], ["O", 0.4421, 0.7683, 0.8343], ["O", 0.7505, 0.8653, 0.6131], ["Mg", 0.6885, 0.3369, 0.7829], ["O", 0.2963, 0.2226, 0.7968], ["O", 0.8189, 0.9988, 0.5374], ["O", 0.3893, 0.3505, 0.7292], ["O", 0.1624, 0.4309, 0.7537], ["Mg", 0.5129, 0.4661, 0.7515], ["O", 0.4143, 0.5922, 0.7712], ["Al", 0.6889, 0.6006, 0.8689], ["Mg", 0.3881, 0.0765, 0.7681], ["Al", 0.2098, 0.8174, 0.7574], ["O", 0.9587, 0.0538, 0.772], ["O", 0.423, 0.9806, 0.4898], ["O", 0.8678, 0.1883, 0.9169], ["O", 0.881, 0.7134, 0.7507], ["O", 0.4284, 0.2583, 0.8768], ["O", 0.2642, 0.9816, 0.8532], ["O", 0.9017, 0.3897, 0.9797], ["Al", 0.2672, 0.5556, 0.5926], ["O", 0.6243, 0.4185, 0.5304], ["O", 0.3077, 0.4552, 0.8419], ["Al", 0.0285, 0.7554, 0.6017], ["O", 0.6278, 0.7254, 0.7498], ["O", 0.8563, 0.113, 0.6138], ["O", 0.2386, 0.8959, 0.6485], ["Mg", 0.5308, 0.9729, 0.9495], ["Al", 0.484, 0.2533, 0.7027], ["Mg", 0.9183, 0.8681, 0.5216], ["O", 0.5013, 0.8191, 0.55], ["O", 0.5063, 0.8026, 0.6843], ["O", 0.0868, 0.8893, 0.7339], ["O", 0.0441, 0.2914, 0.6502], ["Mg", 0.3456, 0.7589, 0.6658], ["Al", 0.9651, 0.0586, 0.7154], ["O", 0.3378, 0.9019, 0.7736], ["O", 0.1148, 0.8744, 0.908], ["O", 0.7188, 0.7417, 0.8923], ["Al", 0.8822, 0.1878, 0.7754], ["O", 0.9891, 0.5469, 0.8134], ["O", 0.2506, 0.7809, 0.5029], ["O", 0.064, 0.0427, 0.6719], ["O", 0.0126, 0.7212, 0.5181], ["Al", 0.1523, 0.7252, 0.9193], ["Al", 0.7945, 0.2557, 0.6097], ["O", 0.9822, 0.3855, 0.8956], ["O", 0.6558, 0.2453, 0.5815], ["O", 0.7438, 0.7617, 0.5119], ["O", 0.3944, 0.385, 0.4723], ["Mg", 0.9681, 0.0649, 0.5665], ["O", 0.6552, 0.0689, 0.6585], ["Mg", 0.7995, 0.3489, 0.921], ["Al", 0.0577, 0.6736, 0.83], ["Al", 0.1565, 0.6405, 0.5231], ["Mg", 0.478, 0.7507, 0.8984], ["Mg", 0.1669, 0.9145, 0.5325], ["O", 0.0373, 0.0893, 0.8674], ["O", 0.4678, 0.4327, 0.6003], ["Mg", 0.2482, 0.5811, 0.7566], ["O", 0.0201, 0.7707, 0.6572], ["O", 0.6358, 0.6288, 0.5949], ["O", 0.1785, 0.2594, 0.8852], ["Al", 0.1412, 0.1799, 0.6675], ["O", 0.4641, 0.2502, 0.6482], ["O", 0.3748, 0.3452, 0.9671], ["O", 0.0504, 0.6815, 0.9614], ["Al", 0.2545, 0.1701, 0.5462], ["O", 0.4925, 0.1033, 0.7204], ["Al", 0.7824, 0.0623, 0.9072], ["Mg", 0.189, 0.1349, 0.8418], ["O", 0.5787, 0.0396, 0.5557], ["O", 0.1979, 0.1931, 0.7179], ["Al", 0.8045, 0.8122, 0.851], ["Mg", 0.1729, 0.4387, 0.8802], ["O", 0.2581, 0.7221, 0.7168], ["Mg", 0.552, 0.1253, 0.6118], ["O", 0.8931, 0.6693, 0.5897], ["O", 0.3718, 0.631, 0.6244], ["Al", 0.6156, 0.6983, 0.6958], ["O", 0.0464, 0.5038, 0.5178], ["Mg", 0.063, 0.3295, 0.5891], ["Mg", 0.7126, 0.4521, 0.6954], ["O", 0.7915, 0.3377, 0.6561], ["Al", 0.2768, 0.9238, 0.9068], ["O", 0.9737, 0.8116, 0.8374], ["Al", 0.5334, 0.3378, 0.5634], ["Mg", 0.7385, 0.7388, 0.951], ["Mg", 0.6933, 0.1438, 0.7144], ["Mg", 0.7068, 0.1234, 0.5294], ["O", 0.6254, 0.3435, 0.9356], ["O", 0.2296, 0.4071, 0.6053], ["O", 0.4863, 0.1434, 0.9493], ["O", 0.8557, 0.8373, 0.9851], ["O", 0.8785, 0.3416, 0.573], ["Al", 0.757, 0.7098, 0.617], ["O", 0.4909, 0.0334, 0.8165], ["O", 0.6257, 0.1266, 0.4694], ["O", 0.4107, 0.9087, 0.992], ["Al", 0.9295, 0.604, 0.539], ["O", 0.1581, 0.6152, 0.4621], ["O", 0.2555, 0.1645, 0.6297], ["O", 0.8585, 0.9335, 0.8905], ["Al", 0.1057, 0.8883, 0.6779], ["O", 0.7647, 0.6608, 0.8255], ["O", 0.5657, 0.7729, 0.9567], ["O", 0.766, 0.8996, 0.8079], ["O", 0.2457, 0.1949, 0.4923], ["O", 0.6717, 0.0937, 0.8721], ["Al", 0.25, 0.3072, 0.7485], ["O", 0.1733, 0.7091, 0.7954], ["O", 0.0468, 0.9938, 0.4991], ["O", 0.0386, 0.894, 0.576], ["Al", 0.4494, 0.9623, 0.5459], ["Al", 0.7512, 0.6495, 0.7708], ["O", 0.9246, 0.4775, 0.7056], ["O", 0.9143, 0.2137, 0.7185], ["Mg", 0.921, 0.6601, 0.6953], ["Mg", 0.6681, 0.035, 0.8137], ["O", 0.4456, 0.9379, 0.896], ["O", 0.6215, 0.3114, 0.7199], ["O", 0.8116, 0.5298, 0.518], ["Al", 0.7785, 0.384, 0.5319], ["O", 0.1069, 0.1805, 0.5631], ["Mg", 0.3092, 0.2178, 0.925], ["Mg", 0.5197, 0.9724, 0.6778], ["O", 0.0772, 0.2142, 0.9588], ["Mg", 0.4651, 0.7563, 0.7684], ["Al", 0.9287, 0.3367, 0.6826], ["O", 0.8889, 0.3293, 0.7957], ["Mg", 0.5054, 0.1053, 0.8763], ["O", 0.3953, 0.2442, 0.5643]]}, "structure_after_r2scan": {"lattice_angstrom": [[11.361, 0.0, 0.0], [0.0, 11.361, 0.0], [0.0, 0.0, 31.511]], "sites_fractional": [["Ge", 0.9841, 0.9857, 0.447], ["Ge", 0.2854, 0.2719, 0.4496], ["Ge", 0.0267, 0.5106, 0.4557], ["Ge", 0.2299, 0.7458, 0.4459], ["Ge", 0.5057, 0.0225, 0.4462], ["Ge", 0.7222, 0.2289, 0.4465], ["Ge", 0.4739, 0.4962, 0.4513], ["Ge", 0.7562, 0.7687, 0.4547], ["Ge", 0.1288, 0.3699, 0.409], ["Ge", 0.3804, 0.1364, 0.4011], ["Ge", 0.1208, 0.8823, 0.4018], ["Ge", 0.3712, 0.6282, 0.4037], ["Ge", 0.6197, 0.3852, 0.4081], ["Ge", 0.871, 0.1269, 0.405], ["Ge", 0.6194, 0.8742, 0.4076], ["Ge", 0.8729, 0.6219, 0.4131], ["Ge", 0.001, 0.251, 0.3616], ["Ge", 0.2539, 0.0043, 0.3597], ["Ge", 0.9955, 0.7448, 0.3616], ["Ge", 0.2447, 0.4994, 0.3606], ["Ge", 0.5063, 0.2579, 0.3587], ["Ge", 0.7479, 0.9961, 0.3609], ["Ge", 0.5004, 0.7505, 0.3604], ["Ge", 0.7534, 0.5016, 0.3628], ["Ge", 0.125, 0.125, 0.3155], ["Ge", 0.375, 0.375, 0.3155], ["Ge", 0.125, 0.625, 0.3155], ["Ge", 0.375, 0.875, 0.3155], ["Ge", 0.625, 0.125, 0.3155], ["Ge", 0.875, 0.375, 0.3155], ["Ge", 0.625, 0.625, 0.3155], ["Ge", 0.875, 0.875, 0.3155], ["Ge", 0.0, 0.0, 0.2704], ["Ge", 0.25, 0.25, 0.2704], ["Ge", 0.0, 0.5, 0.2704], ["Ge", 0.25, 0.75, 0.2704], ["Ge", 0.5, 0.0, 0.2704], ["Ge", 0.75, 0.25, 0.2704], ["Ge", 0.5, 0.5, 0.2704], ["Ge", 0.75, 0.75, 0.2704], ["Ge", 0.125, 0.375, 0.2253], ["Ge", 0.375, 0.125, 0.2253], ["Ge", 0.125, 0.875, 0.2253], ["Ge", 0.375, 0.625, 0.2253], ["Ge", 0.625, 0.375, 0.2253], ["Ge", 0.875, 0.125, 0.2253], ["Ge", 0.625, 0.875, 0.2253], ["Ge", 0.875, 0.625, 0.2253], ["Ge", 0.0, 0.25, 0.1803], ["Ge", 0.25, 0.0, 0.1803], ["Ge", 0.0, 0.75, 0.1803], ["Ge", 0.25, 0.5, 0.1803], ["Ge", 0.5, 0.25, 0.1803], ["Ge", 0.75, 0.0, 0.1803], ["Ge", 0.5, 0.75, 0.1803], ["Ge", 0.75, 0.5, 0.1803], ["Ge", 0.125, 0.125, 0.1352], ["Ge", 0.375, 0.375, 0.1352], ["Ge", 0.125, 0.625, 0.1352], ["Ge", 0.375, 0.875, 0.1352], ["Ge", 0.625, 0.125, 0.1352], ["Ge", 0.875, 0.375, 0.1352], ["Ge", 0.625, 0.625, 0.1352], ["Ge", 0.875, 0.875, 0.1352], ["Ge", 0.0023, 0.0012, 0.0892], ["Ge", 0.2549, 0.2444, 0.0909], ["Ge", 0.0091, 0.4953, 0.092], ["Ge", 0.2467, 0.7474, 0.0864], ["Ge", 0.4942, 0.0071, 0.0909], ["Ge", 0.7448, 0.249, 0.0874], ["Ge", 0.4982, 0.4989, 0.0858], ["Ge", 0.7519, 0.7473, 0.0931], ["Ge", 0.1301, 0.3676, 0.0466], ["Ge", 0.3966, 0.1512, 0.0429], ["Ge", 0.1296, 0.8863, 0.0408], ["Ge", 0.3627, 0.6127, 0.0369], ["Ge", 0.6203, 0.3702, 0.0372], ["Ge", 0.8739, 0.1218, 0.0432], ["Ge", 0.6232, 0.8729, 0.0521], ["Ge", 0.885, 0.6256, 0.0518], ["Ge", 0.9885, 0.2644, 0.0018], ["Ge", 0.2798, 0.0087, 0.0012], ["Ge", 0.9815, 0.7641, 0.0046], ["Ge", 0.2551, 0.4549, 0.9896], ["Ge", 0.5111, 0.2794, 0.9731], ["Ge", 0.7626, 0.9691, 0.0038], ["Ge", 0.4822, 0.7727, 0.0061], ["Ge", 0.7836, 0.4922, 0.0044], ["O", 0.2526, 0.0404, 0.9466], ["Mg", 0.3967, 0.6933, 0.5238], ["Al", 0.4992, 0.5588, 0.624], ["O", 0.1659, 0.4813, 0.9456], ["Al", 0.2912, 0.0124, 0.6195], ["Al", 0.3399, 0.3019, 0.6152], ["O", 0.7418, 0.6635, 0.6705], ["O", 0.8745, 0.8736, 0.4569], ["O", 0.0895, 0.6221, 0.8806], ["Mg", 0.664, 0.8848, 0.5565], ["O", 0.5122, 0.6029, 0.4894], ["O", 0.4365, 0.9909, 0.6265], ["O", 0.7832, 0.254, 0.4976], ["O", 0.5065, 0.3688, 0.8097], ["Mg", 0.9876, 0.5195, 0.9387], ["Al", 0.3789, 0.9152, 0.8314], ["O", 0.5459, 0.5484, 0.6782], ["O", 0.7151, 0.1624, 0.7734], ["O", 0.688, 0.4966, 0.7565], ["Mg", 0.3943, 0.5886, 0.8316], ["Mg", 0.5454, 0.3933, 0.878], ["O", 0.8485, 0.9626, 0.6991], ["Mg", 0.8511, 0.884, 0.7607], ["Mg", 0.8797, 0.4333, 0.8431], ["O", 0.7905, 0.5703, 0.9555], ["O", 0.2825, 0.5705, 0.537], ["O", 0.2869, 0.0092, 0.5596], ["O", 0.5192, 0.5761, 0.8765], ["O", 0.7224, 0.4493, 0.87], ["Al", 0.9865, 0.9367, 0.8748], ["O", 0.1202, 0.64, 0.5831], ["Al", 0.3625, 0.3249, 0.8285], ["O", 0.2865, 0.7666, 0.9195], ["Al", 0.0073, 0.222, 0.9038], ["Mg", 0.9779, 0.4489, 0.7631], ["Al", 0.7808, 0.9839, 0.6479], ["O", 0.6923, 0.0103, 0.9558], ["Mg", 0.6427, 0.591, 0.53], ["O", 0.4249, 0.7671, 0.8336], ["O", 0.7395, 0.8573, 0.6151], ["Mg", 0.6639, 0.3335, 0.782], ["O", 0.2741, 0.2233, 0.7958], ["O", 0.807, 0.9911, 0.5382], ["O", 0.3637, 0.3434, 0.7252], ["O", 0.1452, 0.4322, 0.7523], ["Mg", 0.4877, 0.4605, 0.748], ["O", 0.3942, 0.5901, 0.7695], ["Al", 0.671, 0.5995, 0.867], ["Mg", 0.3663, 0.0755, 0.7691], ["Al", 0.1912, 0.8221, 0.7554], ["O", 0.9441, 0.0477, 0.7734], ["O", 0.4153, 0.9759, 0.487], ["O", 0.8504, 0.1908, 0.9183], ["O", 0.8602, 0.7132, 0.7486], ["O", 0.408, 0.2583, 0.8766], ["O", 0.2505, 0.985, 0.8536], ["O", 0.8931, 0.3866, 0.9821], ["Al", 0.2531, 0.5484, 0.5913], ["O", 0.6124, 0.4074, 0.53], ["O", 0.2894, 0.4555, 0.8421], ["Al", 0.0144, 0.7458, 0.6006], ["O", 0.6118, 0.72, 0.7488], ["O", 0.8427, 0.1018, 0.6158], ["O", 0.2253, 0.8889, 0.6432], ["Mg", 0.5183, 0.9736, 0.9489], ["Al", 0.4639, 0.2452, 0.7015], ["Mg", 0.9081, 0.8633, 0.5209], ["O", 0.4893, 0.8141, 0.5486], ["O", 0.4909, 0.798, 0.6842], ["O", 0.0824, 0.9077, 0.7285], ["O", 0.0265, 0.2884, 0.6478], ["Mg", 0.3316, 0.7565, 0.6639], ["Al", 0.9781, 0.0443, 0.7179], ["O", 0.32, 0.9005, 0.7739], ["O", 0.0988, 0.8769, 0.9074], ["O", 0.7058, 0.7377, 0.8915], ["Al", 0.8694, 0.182, 0.7745], ["O", 0.9701, 0.5458, 0.8126], ["O", 0.2391, 0.7766, 0.5031], ["O", 0.0499, 0.0391, 0.6658], ["O", 1.0, 0.7147, 0.5165], ["Al", 0.1362, 0.7273, 0.9177], ["Al", 0.7834, 0.2448, 0.6104], ["O", 0.9626, 0.3868, 0.896], ["O", 0.6454, 0.2366, 0.5822], ["O", 0.7349, 0.7539, 0.5108], ["O", 0.3851, 0.3788, 0.4713], ["Mg", 0.9564, 0.0557, 0.5689], ["O", 0.6509, 0.0605, 0.6634], ["Mg", 0.7816, 0.3514, 0.9208], ["Al", 0.0364, 0.6744, 0.8289], ["Al", 0.1439, 0.6349, 0.5219], ["Mg", 0.4624, 0.7503, 0.8977], ["Mg", 0.1564, 0.9102, 0.5333], ["O", 0.0177, 0.0887, 0.8686], ["O", 0.4555, 0.4276, 0.5992], ["Mg", 0.2273, 0.5846, 0.7544], ["O", 0.0072, 0.7629, 0.656], ["O", 0.622, 0.6226, 0.5941], ["O", 0.1591, 0.261, 0.8844], ["Al", 0.1237, 0.1763, 0.6645], ["O", 0.4567, 0.2452, 0.6464], ["O", 0.3581, 0.3455, 0.9679], ["O", 0.0374, 0.6848, 0.9606], ["Al", 0.2439, 0.1655, 0.5453], ["O", 0.4557, 0.099, 0.7192], ["Al", 0.7649, 0.0663, 0.9064], ["Mg", 0.167, 0.1343, 0.8413], ["O", 0.5661, 0.0336, 0.5557], ["O", 0.1572, 0.191, 0.718], ["Al", 0.7875, 0.8113, 0.8493], ["Mg", 0.1535, 0.441, 0.8797], ["O", 0.2384, 0.7259, 0.7147], ["Mg", 0.5463, 0.1146, 0.6137], ["O", 0.8783, 0.6621, 0.5881], ["O", 0.357, 0.6266, 0.6227], ["Al", 0.5984, 0.6921, 0.695], ["O", 0.0335, 0.4983, 0.5146], ["Mg", 0.051, 0.3241, 0.5875], ["Mg", 0.6968, 0.4498, 0.6949], ["O", 0.7724, 0.3172, 0.6593], ["Al", 0.2611, 0.9243, 0.9067], ["O", 0.9516, 0.8053, 0.8414], ["Al", 0.5217, 0.3288, 0.5638], ["Mg", 0.7309, 0.736, 0.9499], ["Mg", 0.7064, 0.1739, 0.7078], ["Mg", 0.6954, 0.1154, 0.5291], ["O", 0.6065, 0.3482, 0.9365], ["O", 0.2173, 0.4003, 0.6045], ["O", 0.4724, 0.1443, 0.9489], ["O", 0.8464, 0.8385, 0.9847], ["O", 0.8649, 0.3343, 0.5743], ["Al", 0.7436, 0.7014, 0.6167], ["O", 0.4728, 0.0344, 0.8165], ["O", 0.62, 0.1198, 0.4682], ["O", 0.4037, 0.9074, 0.9926], ["Al", 0.9157, 0.5984, 0.5367], ["O", 0.1498, 0.6127, 0.461], ["O", 0.246, 0.1619, 0.6301], ["O", 0.8368, 0.9363, 0.8898], ["Al", 0.0938, 0.8856, 0.6725], ["O", 0.7448, 0.6603, 0.8237], ["O", 0.5563, 0.769, 0.9566], ["O", 0.7388, 0.9001, 0.8075], ["O", 0.2346, 0.1894, 0.4913], ["O", 0.6539, 0.1014, 0.8716], ["Al", 0.2257, 0.3037, 0.7465], ["O", 0.1483, 0.7139, 0.7927], ["O", 0.0373, 0.9868, 0.4989], ["O", 0.0255, 0.885, 0.5754], ["Al", 0.4392, 0.957, 0.5423], ["Al", 0.7347, 0.643, 0.7695], ["O", 0.9071, 0.4703, 0.7046], ["O", 0.898, 0.2024, 0.7172], ["Mg", 0.9061, 0.6542, 0.6946], ["Mg", 0.6489, 0.0415, 0.8128], ["O", 0.4318, 0.9366, 0.8961], ["O", 0.5974, 0.3118, 0.7195], ["O", 0.7994, 0.5198, 0.5172], ["Al", 0.7665, 0.375, 0.5324], ["O", 0.0965, 0.1725, 0.5632], ["Mg", 0.2893, 0.2197, 0.9248], ["Mg", 0.5072, 0.97, 0.6817], ["O", 0.0648, 0.2144, 0.9582], ["Mg", 0.4485, 0.7538, 0.7673], ["Al", 0.9158, 0.3284, 0.6828], ["O", 0.8842, 0.3218, 0.7958], ["Mg", 0.4864, 0.1057, 0.876], ["O", 0.3822, 0.2399, 0.5632]]}, "definitions": "The barrier for holes is the channel's valence edge less the insulator's, and that for electrons is the insulator's conduction edge less the channel's. By our own rule, the glass's valence edge passes over one filled level for every 20 anions, which in oxides usually puts it 0.2 to 0.7 eV under the highest, and with nitrogen can put it further. Its conduction edge passes over up to as many empty levels that are spread over fewer than ten atoms.", "run_times": ["r²SCAN and HSE06 on the channel's crystal in our DFT code (8 atoms): 44 s on 16 vCPUs (Intel Xeon).", "melt, quench and vibrations of the glass with PET-MAD, 6 runs (126 atoms): 1,269 to 2,663 s each on 4 vCPUs (AMD EPYC, Intel Xeon).", "r²SCAN relaxation of the glass in our DFT code, 6 runs (126 atoms): 90 to 244 s each on 16 vCPUs (AMD EPYC, Intel Xeon).", "levels of the glass in our DFT code, once with HSE06 and twice with dielectric-dependent PBE0, 6 runs (126 atoms): 185 to 324 s each on 16 vCPUs (AMD EPYC).", "melt and quench of the insulator on the channel with PET-MAD, 10 runs (257 atoms): 629 to 1,171 s each on 16 vCPUs (AMD EPYC, Intel Xeon).", "r²SCAN relaxation of the stack in our DFT code, 10 runs (257 atoms): 228 to 508 s each on 16 vCPUs (AMD EPYC, Intel Xeon)."]}